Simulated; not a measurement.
{"formula": "C10H10ClN3O2S", "space_group": "P-1", "property": "spin–orbit splittings at the band edges", "method": {"name": "r²SCAN with spin–orbit coupling", "program": "dft", "known_error": "In our tests on 11 semiconductors with no atom heavier than tellurium, r²SCAN's split-off energies were typically 5% under the measured ones (in Carrier and Wei, arXiv:cond-mat/0403409), while its gaps are usually too narrow, and its spin splittings have had only one test against measurement (Sakano et al., arXiv:1205.3005)."}, "notes": ["The bands, and so the gap, were made self-consistent with spin–orbit coupling, with no atom moved.", "The crystal has an inversion, which with time reversal keeps every level twofold, so no band's spins are split.", "Coordinates of k are in the reciprocal axes of the conventional cell."], "caution": "The crystal's structure or ground state is in some doubt; see the notes after the results.", "values": {"r²SCAN_gap_without_the_coupling_eV": 1.99, "r²SCAN_gap_with_the_coupling_eV": 1.99, "valence_top_at": "zone-boundary point k = (0.5, 0.5, 0)", "conduction_bottom_at": "near k = (0.5, 0.1, 0)", "valence_spin_splitting_meV": 0, "valence_spin_splitting_coefficient_α_eV_Å": 0, "conduction_spin_splitting_meV": 0, "conduction_spin_splitting_coefficient_α_eV_Å": 0}, "structure": {"cell": {"a": 4.941, "b": 9.318, "c": 12.421, "alpha": 80.92, "beta": 80.25, "gamma": 81.87}, "sites": [["C", "2i", 0.0011, 0.0604, 0.1605], ["C", "2i", 0.0515, 0.8679, 0.7473], ["C", "2i", 0.1174, 0.0942, 0.3354], ["C", "2i", 0.2255, 0.2871, 0.724], ["C", "2i", 0.2259, 0.9509, 0.1535], ["C", "2i", 0.3394, 0.9837, 0.3326], ["C", "2i", 0.373, 0.3825, 0.628], ["C", "2i", 0.4232, 0.3312, 0.0829], ["C", "2i", 0.3873, 0.9137, 0.2402], ["C", "2i", 0.4608, 0.2194, 0.8935], ["H", "2i", 0.0752, 0.3528, 0.7767], ["H", "2i", 0.1234, 0.9115, 0.9056], ["H", "2i", 0.1124, 0.2171, 0.6894], ["H", "2i", 0.2205, 0.7811, 0.7374], ["H", "2i", 0.2228, 0.4565, 0.5849], ["H", "2i", 0.3117, 0.4137, 0.1323], ["H", "2i", 0.4164, 0.2227, 0.1299], ["H", "2i", 0.3641, 0.6459, 0.944], ["H", "2i", 0.4626, 0.958, 0.3987], ["H", "2i", 0.5106, 0.3186, 0.5705], ["O", "2i", 0.1302, 0.7263, 0.5674], ["O", "2i", 0.202, 0.135, 0.5042], ["N", "2i", 0.0593, 0.1727, 0.4297], ["N", "2i", 0.3256, 0.8662, 0.0714], ["N", "2i", 0.413, 0.1967, 0.7921], ["S", "2i", 0.2459, 0.3462, 0.9658], ["Cl", "2i", 0.4114, 0.5049, 0.3266]], "relaxed_in": "r²SCAN+rVV10", "starting_structure": "a measured one from the Crystallography Open Database"}, "ground_state": {"method": "r²SCAN+rVV10", "program": "dft", "energy_above_hull_meV_per_atom": 357, "magnetic_order": "none"}, "notes_on_the_results": {"notes": ["Without the coupling, neither edge is a threefold level that lies clear of the other bands, so no split-off energy is given.", "The remaining notes are on the crystal's structure and ground state.", "Its volume ends 7% smaller and its cell's b ends 9% shorter than in the measured structure from which it began. The calculation leaves out thermal and zero-point expansion.", "In our tests on crystals of molecules, so narrow a gap in r²SCAN+rVV10 was typically 25 to 40% narrower than HSE06's, which may itself be too narrow."]}, "run_times": {"this_property": ["r²SCAN single point, 2 runs (54 atoms): 8 s (20 k-points) and 21 s (80 k-points) on 16 vCPUs (Intel Xeon).", "r²SCAN single point with band energies, 3 runs (54 atoms, 20 k-points): from 23 s (bands at 30 k-points) to 54 s (bands at 107 k-points) on 16 vCPUs (Intel Xeon), summing to 1.7 min.", "r²SCAN+SOC single point with band energies (54 atoms, 20 k-points, with a search for the band edges over many further k-points): 38 s on 16 vCPUs (Intel Xeon).", "Together these used 46 vCPU-minutes."]}}